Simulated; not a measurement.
{"formula": "LaInGeSe4", "space_group": "P2_1", "property": "electric field gradients and quadrupole couplings", "method": {"name": "r²SCAN+rVV10", "program": "dft", "known_error": "In our tests on 74 crystals, 83 quadrupole couplings of various elements lay typically 10% from the measured ones, and within 25% four times in five, though small ones can be far off."}, "notes": ["The gradients are for atoms at rest. Vzz is the tensor's principal value of largest size. A coupling is the size of eQVzz/h, for the isotope's tabulated quadrupole moment Q (Stone, IAEA, INDC(NDS)-0833, 2021). A site's number counts its element's sites in the structure's order.", "Spin–orbit coupling is left out, which can move the gradients at and beside In. In our tests it moved some heavy elements' by next to nothing, and Bi's in Bi₂Se₃ by over half.", "The remaining notes are on the crystal's structure and ground state.", "The gap in r²SCAN+rVV10 is typically 20 to 30% too narrow, by our tests."], "structure": {"cell": {"a": 6.873, "b": 7.046, "c": 8.628, "beta": 107.65}, "sites": [["La", "2a", 0.2317, 0, 0.0564], ["In", "2a", 0.2707, 0.9546, 0.5669], ["Ge", "2a", 0.2169, 0.5259, 0.8073], ["Se", "2a", 0.0089, 0.2539, 0.7678], ["Se", "2a", 0.0261, 0.2739, 0.2442], ["Se", "2a", 0.4151, 0.5683, 0.0836], ["Se", "2a", 0.4182, 0.5396, 0.6311]], "relaxed_in": "r²SCAN+rVV10", "starting_structure": "a calculated one from the Open Quantum Materials Database"}, "values": {"sites": {"La": {"Vzz_1e21_V_per_m2": -7.18, "asymmetry": 0.5, "isotope": "139La", "quadrupole_coupling_size_MHz": 35.7, "highest_NQR_line_MHz": 7.46}, "In": {"Vzz_1e21_V_per_m2": -4.07, "asymmetry": 0.51, "Vzz_axis": "towards a neighbouring Se", "isotope": "115In", "quadrupole_coupling_size_MHz": 76.0, "highest_NQR_line_MHz": 12.4}, "Ge": {"Vzz_1e21_V_per_m2": -1.84, "asymmetry": 0.75, "isotope": "73Ge", "quadrupole_coupling_size_MHz": 8.74, "highest_NQR_line_MHz": 1.39}, "Se1": {"Vzz_1e21_V_per_m2": 28.6, "asymmetry": 0.15}, "Se2": {"Vzz_1e21_V_per_m2": 27.3, "asymmetry": 0.23}, "Se3": {"Vzz_1e21_V_per_m2": 31.4, "asymmetry": 0.17}, "Se4": {"Vzz_1e21_V_per_m2": 34.8, "asymmetry": 0.3}}}, "ground_state": {"method": "r²SCAN+rVV10", "program": "dft", "energy_above_hull_meV_per_atom": 120, "magnetic_order": "none"}, "notes_on_the_results": {"notes": ["By Löwdin's projections, In's p orbital along the axis of Vzz holds 0.36 electrons, and the two across it 0.32 each on average. These counts move charge from anions to cations, so they compare only between sites with like neighbours, and to about 0.03 electron. In our tests an imbalance of under 0.2 electron followed the gradient poorly."]}, "run_times": {"this_property": ["r²SCAN+rVV10 single point with electric field gradients (14 atoms, 96 k-points): 21 s on 16 vCPUs (AMD EPYC).", "r²SCAN+rVV10 single point (14 atoms, 96 k-points): 25 s on 16 vCPUs (AMD EPYC).", "Together these used 12 vCPU-minutes."]}}